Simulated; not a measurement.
{"fragment": "CH3C(CH)O", "formula": "C3H4O", "face": "Ni(111)", "about": "Part of a network of reactions for the thermal atomic layer deposition of Ni on itself. The slab was cut from the crystal at rev-vdW-DF2's lattice (a = 3.497 Å), and is 6.1 Å thick, with its lowest 50% of atoms held. It's a magnet in rev-vdW-DF2, with up to 0.7 μB on an atom, and the learned potentials that proposed its structures take no spin. In rev-vdW-DF2's tests of this slab with Cl, CO and an adatom, a finer k-mesh than the energies' moved an energy of adsorption by up to 0.01 eV (0.8%), a wider cell (where the site was the same) by 0.007 eV (0.4%), and more held layers by 0.01 eV (0.6%), where the percentages are of those energies' mean size. r²SCAN+rVV10 makes the clean slab a stronger magnet than rev-vdW-DF2 does (0.81 μB an atom against 0.65), and can stand apart on it: counted from CH₄ and H₂, it puts a C atom 0.48 eV higher, against at most 0.13 on the pure metals without spin.", "method": "Plane-wave PAW DFT. rev-vdW-DF2 made the structures and vibrations, from starts that learned potentials proposed, and r²SCAN+rVV10, optB88-vdW and RPBE are single points on those structures. optB88-vdW is close kin to rev-vdW-DF2, so their agreement shows little, and RPBE has no dispersion, so it binds large fragments too weakly. A star marks what is adsorbed. Each fragment is alone in its cell on a clean face, where a film that grows is crowded and rough. Energies are electronic, with no zero-point energy unless they say so. The slab is Ni64, with its lowest 32 atoms held, in a cell of 0.85 nm² by 22.5 Å, with a dipole correction. Its k-mesh is 2×2 shifted for structures and 3×3 shifted for energies, which are extrapolated from a Gaussian smearing of 0.2 eV. Each energy had a search for lower electronic states. rev-vdW-DF2's also tested for a magnet, and the other methods have spin only where it found one. Free molecules and solids were relaxed in rev-vdW-DF2 too, in cells and meshes of their own, and each method has one cutoff for them and the slab. Atoms count as bonded within 1.22 times the sum of their covalent radii plus 0.1 Å, and hollows of different stacking aren't told apart. Wavenumbers are with the slab held still, so by the reduced mass the stretch of a bond to one of its atoms is too low, by up to about half where that atom is much the lighter.", "search": "The learned potential PET-MAD relaxed 112 starts, which were made by docking it at random sites. It then tried 64 changes to the lowest. Another learned potential relaxed 144 more starts. DFT relaxed 5 of the proposed structures.", "known_errors": ["Against 9 binding energies of H, O and small molecules on Ru, Rh and Ir, derived from measurements, the mean absolute error was 0.33 eV (29% of the mean size) in rev-vdW-DF2, 0.49 (43%) in r²SCAN+rVV10, 0.33 (29%) in optB88-vdW and 0.29 (25%) in RPBE. In rev-vdW-DF2, all of them were too strong. RPBE's error is mostly that of NH₃ and two alkanes, which it binds too weakly or not at all. In rev-vdW-DF2, 7 differences between them of over 0.2 eV (0.61 on average) were 25% off, and 100% had the right sign. So rev-vdW-DF2 missed our pass mark (0.2 eV and 25%, with differences under 50% off and 85% right in sign). Trends between faces are barely tested. No measured case had a halogen, a precursor or a large ligand, or was on Mo or a compound.", "A random 75 early fragments were searched again, about three times as hard and from another seed. In rev-vdW-DF2 that found a state over 0.1 eV lower (3% of a mean formation energy) in 6 of them, by at most 0.8 eV. The larger ones among them had had about 50 to 65 starts on PET-MAD, where later ones have 112."], "formation_energy_eV": {"reaction": "3 CH4(g) + H2O(g) → CH3C(CH)O* + 5 H2(g)", "rev-vdW-DF2": 2.68, "r²SCAN+rVV10": 2.85, "optB88-vdW": 2.63, "RPBE": 3.95, "range": "1.32 eV, 44% of their mean size (0.22 eV without RPBE)", "signs": "agree"}, "in_rev-vdW-DF2": {"bonded": "C to 3 Ni; O to 1 Ni", "bonds_to_the_slab_Å": {"C1–Ni(s)": [1.95, 1.96, 2.11], "O8–Ni(s)": [1.93]}, "own_bonds_Å": {"C1–H2": 1.12, "C1–C3": 1.44, "C3–C4": 1.5, "C4–H5": 1.1, "C4–H6": 1.1, "C4–H7": 1.1, "C3–O8": 1.28}, "bader_charge_e": -0.61, "bader_charges_e": {"C1": -0.44, "H2": 0.01, "C3": 0.78, "C4": 0.01, "H5": 0.04, "H6": 0.03, "H7": 0.03, "O8": -1.08}, "work_function_eV": {"clean": 5.33, "with_it": 4.57}, "d_band_centre_of_the_bonded_atoms_when_clean_eV": -1.46, "moment_of_the_cell_μB": {"clean": 41.45, "with_it": 41.02}, "largest_move_of_a_slab_atom_Å": 0.13, "wavenumbers_cm-1": "36 61 114 156 232 292 300 525 527 613 711 877 957 990 1121 1254 1339 1379 1421 1434 2713 2950 3005 3056", "poses_and_their_eV_above_it_on_the_structures_mesh": [["C to 3 Ni; O to 1 Ni", 0.0], ["C to 3 Ni; C to 1 Ni; O to 2 Ni", 0.04]], "structure_Å": "C1 0.00 0.00 1.42; H2 0.86 0.50 1.96; C3 -0.94 -0.54 2.37; C4 -0.69 -0.40 3.85; H5 -1.48 -0.91 4.41; H6 0.29 -0.83 4.11; H7 -0.67 0.66 4.12; O8 -2.01 -1.16 2.02; Ni(s) 0.19 -1.35 0.03; Ni(s) -1.08 0.85 0.03; Ni(s) 1.39 0.81 0.06; Ni(s) -2.34 -1.34 0.13"}, "run_times": ["a search for a fragment's poses with the learned potential PET-MAD (72 atoms): 614 s on 16 vCPUs (Intel Xeon).", "relaxations with a learned potential, and not DFT (72 atoms): 13 s on one shared H100.", "rev-vdW-DF2 relaxation of a slab, 6 runs (64 to 72 atoms): 78 to 1,127 s each on 16 vCPUs (AMD EPYC, Intel Xeon).", "rev-vdW-DF2 single point on a slab, with a search for lower electronic states, 3 runs (64 to 72 atoms): 145 to 238 s each on 16 vCPUs (AMD EPYC, Intel Xeon).", "r²SCAN+rVV10 single point on a slab, with a search for lower electronic states, 2 runs (64 to 72 atoms): 493 to 550 s each on 16 vCPUs (AMD EPYC, Intel Xeon).", "optB88-vdW single point on a slab, with a search for lower electronic states, 2 runs (64 to 72 atoms): 158 to 475 s each on 16 vCPUs (AMD EPYC, Intel Xeon).", "RPBE single point on a slab, with a search for lower electronic states, 2 runs (64 to 72 atoms): 316 to 438 s each on 16 vCPUs (Intel Xeon).", "rev-vdW-DF2 force constants of an adsorbate by finite differences in the DFT code, 2 runs (72 atoms): 435 to 642 s each on 16 vCPUs (AMD EPYC)."]}